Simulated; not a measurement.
{"formula": "CuBSeS", "space_group": "Cc", "property": "point defect", "of": {"defect": "B vacancy"}, "method": {"name": "r²SCAN supercell at one k-point, searched from several starting structures in PBEsol, corrected for its size, and set against HSE06's band edges", "program": "VASP 6.6.1, with our DFT code for the band edges and the permittivity, and pydefect 0.10.1 for the correction"}, "notes": ["Charges from +3 to −3 were calculated, in a supercell of 64 atoms whose images lie 10.3 Å apart. There, at one mean-value k-point, away from Γ, VASP relaxed 43 defect structures with PBEsol, and then, with r²SCAN, the best at each charge that the defect held. A relaxation stops, often at its first step in the second functional, once it is predicted to gain under 4 meV more in the first or 8 meV in the second, and that gain is counted. One that runs out of steps may have up to 50 meV left. The size correction (after Kumagai and Oba) uses a static permittivity of 9.3 to 9.8 by axis.", "At a charge of −1 or above, the vacancy's holes can bond the anions around it in many ways. So further starting structures brought those anions together, or moved one towards the empty site. The most promising new structures, if any, were also relaxed in r²SCAN, and count where it finds them clearly lower. A still lower one isn't ruled out.", "The remaining notes are on the crystal's structure and ground state.", "r²SCAN puts Cu's and Ag's filled d levels too high, so such a compound's gap is typically 0.6 to 1.1 eV too narrow, and can close."], "caution": "Some of these results are doubtful; see the notes after them.", "values": {"host_band_gap_eV": 2.37, "stable_charges": [0, -1, -2, -3], "transition_levels": [{"charges": "0/-1", "above_valence_band_eV": 0.3, "below_conduction_band_eV": 2.07, "kind": "probably a shallow acceptor"}, {"charges": "-1/-2", "above_valence_band_eV": 0.68, "below_conduction_band_eV": 1.69}, {"charges": "-2/-3", "above_valence_band_eV": 0.89, "below_conduction_band_eV": 1.48}], "formation_energy_with_fermi_level_at_valence_band_top_eV": {"0": 2.43, "-1": 2.73, "-2": 3.42, "-3": 4.31}, "formation_energy_with_fermi_level_in_mid_gap_eV": 0.75, "growth_for_these_energies": {"favours_the_defect": "most", "chemical_potentials_from_elements_at_0_K_eV": {"B": -0.38}, "in_equilibrium_with": ["the phases into which the crystal would decompose, in its place", "solid BS from our own calculations", "solid B₂S₃ from our own calculations"]}, "opposite_growth": {"chemical_potentials_from_elements_at_0_K_eV": {"B": -0.3}, "in_equilibrium_with": ["the phases into which the crystal would decompose, in its place", "solid CuBS₂ from the Materials Project", "solid CuB₄S₂ from our own calculations"], "adds_to_formation_energy_eV": 0.08}, "unpaired_electrons": {"0": 1, "-1": 0, "-2": 1, "-3": 0}}, "structure": {"cell": {"a": 7.272, "b": 7.272, "c": 5.846, "beta": 127.08}, "sites": [["Cu", "4a", 0, 0.137, 0], ["B", "4a", 0.0228, 0.385, 0.5011], ["Se", "4a", 0.165, 0.1479, 0.7502], ["S", "4a", 0.1161, 0.4019, 0.2516]], "relaxed_in": "r²SCAN", "starting_structure": "a calculated one from the Open Quantum Materials Database"}, "ground_state": {"method": "r²SCAN", "program": "our DFT code", "energy_above_hull_meV_per_atom": 35, "magnetic_order": "none"}, "notes_on_the_results": {"notes": ["Aligned by the mean electrostatic potential, HSE06's valence-band top lies 0.62 eV below r²SCAN's, and its conduction-band bottom 0.09 eV above r²SCAN's, whose gap is 1.66 eV with the supercell's settings. Unless it is said below, a deep level stays put while those edges move, so its depth changes by that edge's shift.", "At a charge of 0 and −2 the hole has a wide orbital made of the band's own states, so that hole's energy is counted from the valence-band top, and moves with it from r²SCAN to HSE06.", "At a charge of −3, its 2 nearest S (at first 1.95 Å away) move about 0.1 Å outwards, and its 2 nearest Se (at first 2.09 Å away) move by under 0.05 Å on average. At a charge of −2, with one unpaired electron and 43% of the atoms' spin on two Se, one S and four Cu, its 2 nearest S (at first 1.95 Å away) move about 0.1 Å outwards, and its 2 nearest Se (at first 2.09 Å away) move by under 0.05 Å on average. At a charge of −1, its 2 nearest S (at first 1.95 Å away) move about 0.1 Å outwards, and its 2 nearest Se (at first 2.09 Å away) move by 0.1 to 0.4 Å inwards, and two Se have formed a bond of 2.56 Å. At a charge of 0, with one unpaired electron and 45% of the atoms' spin on one S, three Cu and one Se, its 2 nearest S (at first 1.95 Å away) move about 0.1 Å outwards, and its 2 nearest Se (at first 2.09 Å away) move by up to 0.4 Å inwards, and two Se have formed a bond of 2.53 Å.", "These energies put the crystal 35 meV per atom above its competing phases of other formulas, so it is taken as level with them, which narrows the chemical potentials' range or fixes them.", "The following capture's numbers are only for information, and aren't settled, since a carrier has a wide orbital, which so small a cell confines. At a charge of −2 the defect can capture an electron from the conduction-band bottom, which frees 1.48 eV. The atoms then move, by 1.1 amu^½ Å in mass-weighted distance, and give 0.06 eV to phonons, so the emission peaks at 1.42 eV. They relax too little within the cell for the phonons' energy to be told from noise, but by a classical estimate the band is 0.13 eV wide at half its height at 300 K. As it came, that energy is 44 meV, for a Huang–Rhys factor of 1.4, which is only for information. The two states' parabolas cross 8.4 eV up, which is the classical barrier to capture without light. Any error in HSE06's gap passes into these energies.", "With the Fermi level at the valence-band top, the formation energy is 4.24 eV at a charge of +3, 3.22 eV at +2 and 2.58 eV at +1. By these runs those charges are never stable, and in a larger cell the defect may not keep them.", "With the Fermi level less than 0.94 eV below the conduction-band bottom its energy is below zero, so it would form until it had pushed the Fermi level back.", "The level (0/−1) is probably shallow, since nearly all of its depth is the correction for the cell's size. The size correction reaches 2.1 eV, so the energy at a charge of −3 is less sure. The charge −2 is stable by only 0.11 eV, which is within this method's error, so it may not be stable at all."], "on_the_method": {"known_error": "This sort of defect wasn't checked systematically, but donors' levels deeper than 0.1 eV were 0.4 eV from measured ones on average, and anion vacancies' 0.6 eV; formation energies were 0.5 eV off for Schottky and Frenkel pairs, nearly all in halides, and a like calculation of neutral oxygen vacancies was 0.8 eV off."}}, "run_times": {"this_property": ["Our DFT code, r²SCAN single point (8 atoms, 75 k-points): 12 s on 4 vCPUs (AMD EPYC).", "Our DFT code, HSE06 single point with band energies (8 atoms, 75 k-points, bands at 2 k-points): 49 s on 16 vCPUs (AMD EPYC).", "Our DFT code, r²SCAN single point with band energies (8 atoms, 150 k-points, bands at 4 k-points): 15 s on 4 vCPUs (AMD EPYC).", "Our DFT code, r²SCAN DFPT Γ-point phonons, permittivity and Born charges with their ground state (8 atoms, 120 k-points, further k-points of its own for the field's response): 44 s on 16 vCPUs (AMD EPYC).", "pydefect, finite-size charge corrections, 48 runs: 2 to 4 s each on 4 vCPUs, summing to 1.7 min.", "Its runs, timed or not, include those on the perfect crystal, and any on an element, but not those behind its hull of competing phases."]}}